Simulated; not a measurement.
{"formula": "Ni5Ga3", "space_group": "Pbam", "property": "electric field gradients and quadrupole couplings", "method": {"name": "r²SCAN", "program": "our DFT code", "known_error": "In our tests on 74 crystals, 83 quadrupole couplings of various elements lay typically 10% from the measured ones, and within 25% four times in five, though small ones can be far off."}, "notes": ["The gradients are for atoms at rest. Vzz is the tensor's principal value of largest size. A coupling is the size of eQVzz/h, for the isotope's tabulated quadrupole moment Q (Stone, IAEA, INDC(NDS)-0833, 2021). A site's number counts its element's sites in the structure's order."], "caution": "Some of these results are doubtful; see the notes after them.", "values": {"sites": {"Ni1": {"Vzz_1e21_V_per_m2": -3.67, "asymmetry": 0.4, "isotope": "61Ni", "quadrupole_coupling_size_MHz": 14.4, "highest_NQR_line_MHz": 7.38}, "Ni2": {"Vzz_1e21_V_per_m2": -2.59, "asymmetry": 0.43, "isotope": "61Ni", "quadrupole_coupling_size_MHz": 10.1, "highest_NQR_line_MHz": 5.22}, "Ni3": {"Vzz_1e21_V_per_m2": -2.39, "asymmetry": 0.26, "isotope": "61Ni", "quadrupole_coupling_size_MHz": 9.37, "highest_NQR_line_MHz": 4.74}, "Ga1": {"Vzz_1e21_V_per_m2": 5.19, "asymmetry": 0.79, "Vzz_axis": "at 85° to its shortest bond (to Ni)", "isotope": "69Ga", "quadrupole_coupling_size_MHz": 21.5, "highest_NQR_line_MHz": 11.8}, "Ga2": {"Vzz_1e21_V_per_m2": 2.33, "asymmetry": 0.02, "Vzz_axis": "at 50° to its shortest bond (to Ni)", "isotope": "69Ga", "quadrupole_coupling_size_MHz": 9.62, "highest_NQR_line_MHz": 4.81}}}, "structure": {"cell": {"a": 4.998, "b": 9.887, "c": 3.722}, "sites": [["Ni", "2a", 0, 0, 0], ["Ni", "4g", 0.0631, 0.2546, 0], ["Ni", "4h", 0.2022, 0.6122, 0.5], ["Ga", "2c", 0, 0.5, 0], ["Ga", "4h", 0.1838, 0.8593, 0.5]], "relaxed_in": "r²SCAN", "starting_structure": "a guess, made by putting other elements into another crystal's structure, and relaxing or resizing it with learned potentials"}, "ground_state": {"method": "r²SCAN", "program": "our DFT code", "energy_above_hull_meV_per_atom": 0, "magnetic_order": "none"}, "notes_on_the_results": {"notes": ["By Löwdin's projections, Ga1's p orbital along the axis of Vzz holds 0.77 electrons, and the two across it 0.92 each on average; Ga2's p orbital along the axis of Vzz holds 0.81 electrons, and the two across it 0.86 each on average. These counts move charge from anions to cations, so they compare only between sites with like neighbours, and to about 0.03 electron. In our tests an imbalance of under 0.2 electron followed the gradient poorly.", "The gradient at Ni1, Ni2 and Ni3 is less sure than the known error says. In our repeats of gradients over 0.3 × 10²¹ V/m² that passed our other checks, our DFT code's and VASP's sizes differed by over a quarter at 17 of 48 sites of Ni and 12 of 44 of Ir, against 4% of all others.", "At Ni1, Ni2 and Ni3, a coarser mesh of k-points may change the gradient by up to a quarter, or by 0.04 × 10²¹ V/m² where it is small."]}, "run_times": {"this_property": ["Our DFT code, r²SCAN single point with electric field gradients, 2 runs (16 atoms): 27 s (504 k-points) and 38 s (1,040 k-points) on 16 vCPUs (Intel Xeon).", "Our DFT code, r²SCAN single point (16 atoms, 504 k-points): 48 s on 16 vCPUs (Intel Xeon).", "Together these used 30 vCPU-minutes."]}}